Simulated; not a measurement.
{"formula": "ZrCo2B2", "space_group": "P2_1/m", "property": "optical response and colour of a metal", "method": {"name": "r²SCAN", "program": "dft", "known_error": "In our tests on 21 metals, its reflectance near 633 nm missed the measured one by 4 percentage points in the median, but by 19 to 28 in copper, TiN and AuAl₂, and in an earlier test by 38 in VN."}, "notes": ["The spectrum is that of independent particles, without local fields or spin–orbit coupling. The free electrons' damping isn't calculated, but taken as 0.1 eV. The transitions between bands are smeared by 0.1 eV, and their lifetimes, which would smooth peaks and dips, are left out.", "A reflectance is a flat surface's at normal incidence, and the colour is that of its mirror reflection in daylight. They and ε are means over polarisations. The film is free-standing and has that mean ε, and the sunlight is AM1.5G. The sphere is far smaller than the wavelength, and a value for a range is a mean over photon energy.", "The lowest plasmon is taken as the first energy at which ε₁ rises through zero with an ε₂ under 2, or under 5 if that zero is sharp. The strongest peak of energy loss can lie far higher. Over 8 eV ε₁ often grazes zero, so the plasmon can be many eV wide, and another zero could have counted. Its energy hasn't been tested against measurement.", "The remaining notes are on the crystal's structure and ground state.", "r²SCAN puts the magnetic metals Cr, Fe and Co too low in energy beside many of their compounds, so one that has been made can seem unstable, most of all where that element is among its competing phases."], "caution": "The crystal's structure or ground state is in some doubt; see the notes after the results.", "structure": {"cell": {"a": 3.695, "b": 3.366, "c": 8.305, "beta": 94.26}, "sites": [["Zr", "2e", 0.2175, 0.25, 0.2507], ["Co", "2e", 0.335, 0.25, 0.9046], ["Co", "2e", 0.7498, 0.25, 0.4969], ["B", "2e", 0.273, 0.25, 0.6385], ["B", "2e", 0.8495, 0.25, 0.9871]], "relaxed_in": "r²SCAN", "starting_structure": "a calculated one from the Alexandria database"}, "values": {"unscreened_plasma_energy_of_free_electrons_eV": 3.28, "least_unscreened_plasma_energy_over_polarisations_eV": 2.27, "polarisation_of_plasmon_and_onset": "in the direction in which the crystal conducts best", "lowest_plasmon_eV": 19.96, "interband_onset_eV": null, "reflectance_percent": {"450 nm": 53, "550 nm": 56, "633 nm": 57, "650 nm": 57}, "permittivity_at_633_nm": {"ε1": 0.74, "ε2": 24}, "interband_ε2": {"0.5 eV": 73, "0.75 eV": 43, "1 eV": 39, "1.25 eV": 33, "1.5 eV": 31, "2 eV": 24, "3 eV": 13, "5 eV": 9.6}, "colour_CIELAB": {"L*": 79, "a*": 1, "b*": 3, "C*": 3}, "sunlight_absorbed_by_an_opaque_piece_percent": 42, "daylight_through_a_10_nm_film_percent": 21, "width_of_hyperbolic_range_eV": 0.0, "absorption_of_a_small_sphere_in_water_um2_per_um3": {"400 to 700 nm": 14, "700 to 1350 nm": 4.3}, "mean_interband_ε2_from_800_to_2500_nm": 41}, "ground_state": {"method": "r²SCAN", "program": "dft", "energy_above_hull_meV_per_atom": 120, "magnetic_order": "none"}, "notes_on_the_results": {"notes": ["The free electrons' plasma energy is 3.28 eV (4.1 along b, 3.2 at 7° from a and 2.3 nearly perpendicular to the ab plane). The plasmon is given for light polarised in the direction in which the crystal conducts best. That polarisation's ε₁ first rises through zero at 1.16 eV, but with an ε₂ of 27 that is too damped to count as a plasmon. The lowest zero that is sharp, or has little loss, is the plasmon at 19.96 eV.", "For light polarised in the direction in which the crystal conducts best, the ε₂ of the transitions between bands is already over 1 at 0.3 eV, the lowest energy that is looked at, so no onset is given. A clear window, in which it stays under 1 just above the plasmon, is looked for only where the plasmon lies under 5 eV.", "At 633 nm, by axis, ε is −4.2 + 20i along c, −0.23 + 24i perpendicular to the bc plane and 6.7 + 28i along b. Depending on the polarisation, the reflectance runs from 56 to 58%, a contrast of 2 points.", "The absorption of a small sphere of it in water has no strong, clear peak between 0.5 and 5 eV, but rises to 47 μm² per μm³ by 5 eV. The sphere's plasmon needs ε₁ near −3.5 and a small ε₂.", "From 0.3 eV, the lowest energy that is looked at, to 4.69 eV, ε₁ is negative for one polarisation and positive for another, and that is the widest of several such stretches. But to count as hyperbolic it has to be larger in size than ε₂ in both, and no such range is 0.05 eV wide. Within that stretch it comes nearest at 0.78 eV, where ε is −17 + 34i along b and 17 + 35i at 31° from a.", "The remaining notes are on the crystal's structure and ground state.", "Another structure of this formula, one from OQMD in space group I4/mmm, lies 95 meV per atom below the crystal."]}, "run_times": {"this_property": ["r²SCAN single point with independent-particle optics (10 atoms, 576 k-points, 288-point k-mesh for the optics, 120 bands, k·p interpolation between the k-points): 3.0 min on 4 vCPUs (Intel Xeon)."]}}